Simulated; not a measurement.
{"molecule": "Ta(SiCl3)Cl4", "what": "How tetrachloro(trichlorosilyl)tantalum ionises, takes up an electron and breaks into ions, in the gas", "formula": "Cl7SiTa", "ligands": {"SiCl3": "trichlorosilyl"}, "about": "Each species is calculated as one molecule in vacuum, in its lowest form found. Molecules are chosen to fill series, and some have never been made.", "note": "Ta(SiCl3)Cl4 has 1 further Ta–Cl contact at a bonding distance (2.83 Å).", "series": ["The ions of TaCl4X, in the gas", "Ions by the loss of X from TaCl4X, in the gas", "Ions by the loss of Cl from TaCl4X, in the gas"], "method": {"program": "PySCF 2.15.1, with density fitting. Our own code converges most of its orbitals, by direct minimisation, moves the atoms, and does some of its sums in a faster order.", "structures": "Relaxed in ωB97X-D3(BJ) and def2-TZVP (def2-SVP on C and H past 12 atoms), with core potentials beyond Kr, and with diffuse s and p functions for an anion. Differences of its forces gave the harmonic vibrations. Hirshfeld's charges and spins rest on spherical, spin-restricted Hartree–Fock atoms in their ground configurations, with fractional fillings.", "search": "A neutral's shapes, conformers and spins were searched with the learned potential OrbMol-v2, and then with DFT. Each ion was relaxed in its likely spins, first in def2-SVP, from the neutral's structure, from forms that the potential proposed and, with up to 8 atoms, from stretched and bent ones. It's the lowest form that any start reached, even if its bonds changed. Other isomers weren't searched for, and may lie lower.", "energies": "Differences of single points on those structures, with all electrons and scalar relativity (X2C), in x2c-TZVPPall with diffuse s, p and d functions (on H, x2c-TZVPall with a diffuse s). Each electronic state is the lowest found in ωB97X-D3(BJ), and the other methods start from it. Open shells are unrestricted, and so is a singlet where that was found to lower it. The main method is ωB97M-V, whose VV10 term is added after convergence, and B2GP-PLYP is a double hybrid. Each species has the spin that is lowest in ωB97M-V, unless all three other functionals put another lower. PBE0, and r²SCAN more so, tend to spread a hole or an extra electron too widely, which makes such ions too stable. An anion counts only if it holds its electron, in ωB97M-V and at its own structure, since the energy of one that doesn't depends on the basis.", "shared_terms": "Every method's value includes the same spin–orbit shift, from two-component X2C with Boettger's screening, in a split-valence basis, with 30% exact and 70% non-collinear Slater exchange, whose spin part is scaled where a transition metal's spin would otherwise change. In tests that scaling itself lowered a state by up to 0.14 eV (2% of an ionisation energy), and which states had it isn't recorded. The shift can also miss much of a degenerate level's lowering, which matters most in small radicals of heavy metals. Adiabatic values and thresholds are for 0 K, with the same unscaled zero-point energies. Vertical ones have none. An affinity is positive where the anion lies below the neutral.", "neutrals_whose_search_was_refined_in_PBE0-D3(BJ)_in_dft": ["Ta(SiCl3)Cl4", "TaCl4", "SiCl3"]}, "checks_against_measurements": ["On 24 measured vertical ionisation energies of transition metals' compounds (d⁰ and d¹⁰ halides and oxides, metallocenes and two carbonyls), ωB97M-V is off by a mean of 0.22 eV (2.3%), which passes the limit of 5% that was set beforehand, as do its trends. It had no case like this one, so this counts as unchecked.", "On 23 measured adiabatic ionisation energies of transition metals' compounds (small oxides, carbonyls, Cp compounds and three monofluorides), ωB97M-V is off by a mean of 0.22 eV (2.9%), which passes the limit of 5% that was set beforehand, as do its trends. It had no case like this one, so this counts as unchecked.", "On 36 measured adiabatic electron affinities of transition metals' compounds (mostly oxides and carbonyls, with only two halides), ωB97M-V is off by a mean of 0.20 eV (9.8%), which passes the limit of 12% that was set beforehand, as do its trends. It had no case like this one, so this counts as unchecked.", "On 14 measured vertical detachment energies (two thirds of them of metal halides' closed-shell anions), ωB97M-V is off by a mean of 0.13 eV (2.7%), but that is too few to judge. It gave no value for 1 more. Its mean signed error is -2.0%, and its largest is 0.22 eV. Its differences between related molecules are 17% off, and 5 of the 5 that are clearly not zero have the right sign. The other methods' mean errors are PBE0-D3(BJ) 11.1% on 14, r²SCAN-D4 15.0% on 14, B2GP-PLYP-D3(BJ) 5.4% on 14, CCSD(T) 1.2% on 14.", "On 16 measured thresholds of dissociative ionisation (of halomethanes, three hydrides and three carbonyls), ωB97M-V is off by a mean of 0.25 eV (2.1%), which passes the limit of 3% that was set beforehand, as do its trends. It had no case like this one, so this counts as unchecked.", "Vertical affinities and the other thresholds have no check of their own."], "check_of_the_search": "120 of these molecules, of up to 25 atoms, were drawn at random and calculated again from other starts, with twice the search. Of 63 main-group ones, 59 kept their ionisation energies and adiabatic affinity within 0.05 eV (about 0.5% of an ionisation energy), and in 1 a value changed by over 0.2 eV or only one search found the ion. Of 57 with a transition metal, 54 kept their ionisation energies and adiabatic affinity within 0.05 eV (about 0.5% of an ionisation energy), and in none a value changed by over 0.2 eV or only one search found the ion.", "check_in_a_second_code": "Psi4 1.11 repeated ωB97M-V's single points for 56 small molecules drawn at random, from its own first guess and with no search for the electronic state. Of 99 adiabatic ionisation energies and affinities, 88 agree within 0.02 eV (about 0.2% of an ionisation energy, or 1% of an affinity), and 9 differ by over 0.1 eV. In 8 of those Psi4's total energies are the higher, as they would be if it stopped in a higher state. The median difference is 0.3 meV. ", "doubts": ["Some of these results are doubtful; see the notes after them."], "ionisation": {"vertical_ionisation_energy": {"eV": {"ωB97M-V": 9.66, "PBE0-D3(BJ)": 9.43, "r²SCAN-D4": 9.26, "B2GP-PLYP-D3(BJ)": 9.53}, "agreement": "They agree on its sign, and span 0.40 eV (4% of ωB97M-V's).", "of_which_eV": {"spin–orbit": 0.0}}, "adiabatic_ionisation_energy": {"the_ion_is": "rearranged", "eV": {"ωB97M-V": 8.13, "PBE0-D3(BJ)": 8.27, "r²SCAN-D4": 8.33, "B2GP-PLYP-D3(BJ)": 8.39}, "agreement": "They agree on its sign, and span 0.26 eV (3% of ωB97M-V's).", "of_which_eV": {"zero-point": 0.01, "spin–orbit": -0.05}}, "the_ion's_relaxation_from_the_neutral's_structure_in_ωB97M-V_eV": -1.49, "the_orbital_that_is_emptied_in_ωB97M-V": {"percent_on": {"Cl 3p": 51, "Ta 5d": 19, "Si 3p": 15, "Si 3s": 9, "beyond the free atoms' filled and partly filled shells": 5}, "rms_radius_Å": 2.2, "without_that_electron_it_is_a": "doublet"}, "notes": ["Ta(SiCl3)Cl4⁺ has 1 new Si–Cl contact at a bonding distance (2.13 Å).", "A spectrum is unlikely to show the adiabatic value, since that form is so unlike the neutral, and a barrier may lie between them.", "In the search's def2-SVP, the lowest form with the neutral's bonds is a doublet 0.7 eV higher, which may not be a minimum."]}, "attachment": {"vertical_electron_affinity": {"eV": {"ωB97M-V": 2.41, "PBE0-D3(BJ)": 2.25, "r²SCAN-D4": 2.09, "B2GP-PLYP-D3(BJ)": 2.16}, "agreement": "They agree on its sign, and span 0.32 eV (13% of ωB97M-V's).", "of_which_eV": {"spin–orbit": 0.08}}, "adiabatic_electron_affinity": {"the_ion_is": "rearranged", "eV": {"ωB97M-V": 3.07, "PBE0-D3(BJ)": 2.89, "r²SCAN-D4": 2.78, "B2GP-PLYP-D3(BJ)": 2.78}, "agreement": "They agree on its sign, and span 0.29 eV (9% of ωB97M-V's).", "of_which_eV": {"zero-point": 0.04, "spin–orbit": 0.03}}, "anion's_vertical_detachment_energy": {"the_ion_is": "rearranged", "eV": {"ωB97M-V": 3.62, "PBE0-D3(BJ)": 3.44, "r²SCAN-D4": 3.28, "B2GP-PLYP-D3(BJ)": 3.35}, "agreement": "They agree on its sign, and span 0.34 eV (9% of ωB97M-V's).", "of_which_eV": {"spin–orbit": 0.04}}, "the_ion's_relaxation_from_the_neutral's_structure_in_ωB97M-V_eV": -0.67, "the_extra_electron's_orbital_in_the_relaxed_anion_in_ωB97M-V": {"percent_on": {"Ta 5d": 71, "Cl 3p": 23, "beyond the free atoms' filled and partly filled shells": 6}, "rms_radius_Å": 1.7, "without_that_electron_it_is_a": "singlet"}, "notes": ["Ta(SiCl3)Cl4⁻ has 1 stretched or broken Ta–Cl bond (3.99 Å).", "A spectrum is unlikely to show the adiabatic value, since that form is so unlike the neutral, and a barrier may lie between them.", "In the search's def2-SVP, the lowest form with the neutral's bonds is a doublet 0.2 eV higher, which may not be a minimum."]}, "breaking": {"a_threshold_is": "The least energy that an electron has to bring, for two parts at rest in their lowest forms. An ion can appear later than that, since no barrier or rate of breaking is calculated, and attachment happens only at the molecule's resonances, which aren't calculated either. A negative threshold means that the step gives out energy. To break a bond into neutrals or an ion pair, an electron usually has to excite the molecule first, which can take several eV more than the energy given. Only the breaks that are listed were calculated, and another, such as one within a ligand or the loss of H2 or HX, may need less.", "breaks": [{"parts": [{"species": "TaCl4", "name": "tantalum tetrachloride", "spins": {"TaCl4": "doublet", "TaCl4⁺": "singlet", "TaCl4⁻": "triplet"}, "in_ωB97M-V_eV": {"adiabatic ionisation energy": 7.26, "adiabatic electron affinity": 1.92}}, {"species": "SiCl3", "name": "silicon trichloride", "spins": {"SiCl3": "doublet", "SiCl3⁺": "singlet", "SiCl3⁻": "singlet"}, "in_ωB97M-V_eV": {"adiabatic ionisation energy": 7.75, "adiabatic electron affinity": 3.03}}], "thresholds": [{"bond dissociation energy at 0 K": "Ta(SiCl3)Cl4 → TaCl4 + SiCl3", "eV": {"ωB97M-V": 1.92, "PBE0-D3(BJ)": 1.94, "r²SCAN-D4": 1.86, "B2GP-PLYP-D3(BJ)": 2.2}, "agreement": "They agree on its sign, and span 0.34 eV (18% of ωB97M-V's).", "of_which_eV": {"zero-point": -0.05, "spin–orbit": -0.02}}, {"dissociative ionisation": "e⁻ + Ta(SiCl3)Cl4 → TaCl4⁺ + SiCl3 + 2 e⁻", "eV": {"ωB97M-V": 9.18, "PBE0-D3(BJ)": 9.07, "r²SCAN-D4": 8.88, "B2GP-PLYP-D3(BJ)": 9.22}, "agreement": "They agree on its sign, and span 0.34 eV (4% of ωB97M-V's).", "of_which_eV": {"zero-point": -0.03, "spin–orbit": 0.0}, "dissociation_energy_of_Ta(SiCl3)Cl4⁺_into_these_in_ωB97M-V_eV": 1.05}, {"dissociative ionisation": "e⁻ + Ta(SiCl3)Cl4 → TaCl4 + SiCl3⁺ + 2 e⁻", "eV": {"ωB97M-V": 9.68, "PBE0-D3(BJ)": 9.89, "r²SCAN-D4": 9.83, "B2GP-PLYP-D3(BJ)": 10.03}, "agreement": "They agree on its sign, and span 0.35 eV (4% of ωB97M-V's).", "of_which_eV": {"zero-point": -0.03, "spin–orbit": -0.02}, "dissociation_energy_of_Ta(SiCl3)Cl4⁺_into_these_in_ωB97M-V_eV": 1.55}, {"dissociative attachment": "e⁻ + Ta(SiCl3)Cl4 → TaCl4⁻ + SiCl3", "eV": {"ωB97M-V": 0.0, "PBE0-D3(BJ)": 0.15, "r²SCAN-D4": 0.16, "B2GP-PLYP-D3(BJ)": 0.46}, "agreement": "They leave its sign open, as one is within 0.05 eV of zero, and span 0.46 eV.", "of_which_eV": {"zero-point": -0.09, "spin–orbit": -0.04}, "dissociation_energy_of_Ta(SiCl3)Cl4⁻_into_these_in_ωB97M-V_eV": 3.07}, {"dissociative attachment": "e⁻ + Ta(SiCl3)Cl4 → TaCl4 + SiCl3⁻", "eV": {"ωB97M-V": -1.1, "PBE0-D3(BJ)": -0.85, "r²SCAN-D4": -0.83, "B2GP-PLYP-D3(BJ)": -0.65}, "agreement": "They agree on its sign, and span 0.45 eV (41% of ωB97M-V's).", "of_which_eV": {"zero-point": -0.09, "spin–orbit": -0.02}, "dissociation_energy_of_Ta(SiCl3)Cl4⁻_into_these_in_ωB97M-V_eV": 1.97}, {"ion pair": "e⁻ + Ta(SiCl3)Cl4 → TaCl4⁺ + SiCl3⁻ + e⁻", "eV": {"ωB97M-V": 6.15, "PBE0-D3(BJ)": 6.28, "r²SCAN-D4": 6.19, "B2GP-PLYP-D3(BJ)": 6.38}, "agreement": "They agree on its sign, and span 0.23 eV (4% of ωB97M-V's).", "of_which_eV": {"zero-point": -0.06, "spin–orbit": 0.0}}]}, {"parts": [{"species": "Ta(SiCl3)Cl3", "name": "trichloro(trichlorosilyl)tantalum", "spins": {"Ta(SiCl3)Cl3": "doublet", "Ta(SiCl3)Cl3⁺": "singlet", "Ta(SiCl3)Cl3⁻": "triplet"}, "in_ωB97M-V_eV": {"adiabatic ionisation energy, to Ta(SiCl3)Cl3⁺ (rearranged)": 7.34, "adiabatic electron affinity": 2.76}, "notes": ["Ta(SiCl3)Cl3⁺ has 1 new Ta–Cl contact at a bonding distance (2.54 Å).", "In the search's def2-SVP, the lowest form with the neutral's bonds is a singlet 0.2 eV higher, which may not be a minimum."]}, {"species": "Cl", "name": "chlorine atom", "spins": {"Cl": "doublet", "Cl⁺": "triplet", "Cl⁻": "singlet"}, "in_ωB97M-V_eV": {"adiabatic ionisation energy": 12.99, "adiabatic electron affinity": 3.59}}], "thresholds": [{"bond dissociation energy at 0 K": "Ta(SiCl3)Cl4 → Ta(SiCl3)Cl3 + Cl", "eV": {"ωB97M-V": 3.69, "PBE0-D3(BJ)": 3.76, "r²SCAN-D4": 3.86, "B2GP-PLYP-D3(BJ)": 3.89}, "agreement": "They agree on its sign, and span 0.20 eV (5% of ωB97M-V's).", "of_which_eV": {"zero-point": -0.06, "spin–orbit": -0.07}}, {"dissociative ionisation": "e⁻ + Ta(SiCl3)Cl4 → Ta(SiCl3)Cl3⁺ (rearranged) + Cl + 2 e⁻", "eV": {"ωB97M-V": 11.03, "PBE0-D3(BJ)": 10.98, "r²SCAN-D4": 10.99, "B2GP-PLYP-D3(BJ)": 11.0}, "agreement": "They agree on its sign, and span 0.05 eV (0% of ωB97M-V's).", "of_which_eV": {"zero-point": -0.03, "spin–orbit": -0.05}, "dissociation_energy_of_Ta(SiCl3)Cl4⁺_into_these_in_ωB97M-V_eV": 2.9}, {"dissociative ionisation": "e⁻ + Ta(SiCl3)Cl4 → Ta(SiCl3)Cl3 + Cl⁺ + 2 e⁻", "eV": {"ωB97M-V": 16.68, "PBE0-D3(BJ)": 16.74, "r²SCAN-D4": 16.88, "B2GP-PLYP-D3(BJ)": 16.78}, "agreement": "They agree on its sign, and span 0.20 eV (1% of ωB97M-V's).", "of_which_eV": {"zero-point": -0.06, "spin–orbit": -0.05}, "dissociation_energy_of_Ta(SiCl3)Cl4⁺_into_these_in_ωB97M-V_eV": 8.55}, {"dissociative attachment": "e⁻ + Ta(SiCl3)Cl4 → Ta(SiCl3)Cl3⁻ + Cl", "eV": {"ωB97M-V": 0.93, "PBE0-D3(BJ)": 1.07, "r²SCAN-D4": 1.22, "B2GP-PLYP-D3(BJ)": 1.29}, "agreement": "They agree on its sign, and span 0.36 eV (39% of ωB97M-V's).", "of_which_eV": {"zero-point": -0.08, "spin–orbit": -0.05}, "dissociation_energy_of_Ta(SiCl3)Cl4⁻_into_these_in_ωB97M-V_eV": 4.0}, {"dissociative attachment": "e⁻ + Ta(SiCl3)Cl4 → Ta(SiCl3)Cl3 + Cl⁻", "eV": {"ωB97M-V": 0.11, "PBE0-D3(BJ)": 0.24, "r²SCAN-D4": 0.29, "B2GP-PLYP-D3(BJ)": 0.38}, "agreement": "They agree on its sign, and span 0.27 eV (245% of ωB97M-V's).", "of_which_eV": {"zero-point": -0.06, "spin–orbit": -0.03}, "dissociation_energy_of_Ta(SiCl3)Cl4⁻_into_these_in_ωB97M-V_eV": 3.17}, {"ion pair": "e⁻ + Ta(SiCl3)Cl4 → Ta(SiCl3)Cl3⁺ (rearranged) + Cl⁻ + e⁻", "eV": {"ωB97M-V": 7.44, "PBE0-D3(BJ)": 7.46, "r²SCAN-D4": 7.42, "B2GP-PLYP-D3(BJ)": 7.49}, "agreement": "They agree on its sign, and span 0.07 eV (1% of ωB97M-V's).", "of_which_eV": {"zero-point": -0.03, "spin–orbit": -0.01}}]}], "notes": ["In ωB97M-V the lowest dissociative ionisation here is e⁻ + Ta(SiCl3)Cl4 → TaCl4⁺ + SiCl3 + 2 e⁻, at 9.18 eV. It's the lowest in the other methods too.", "In ωB97M-V the lowest dissociative attachment here is e⁻ + Ta(SiCl3)Cl4 → TaCl4 + SiCl3⁻, at -1.10 eV. It's the lowest in the other methods too."]}, "structures": [{"species": "Ta(SiCl3)Cl4", "spin": "singlet", "in_ωB97X-D3(BJ)": {"parts": [{"part": "Ta", "count": 1, "Hirshfeld_charge_e": 0.47}, {"part": "SiCl3", "count": 1, "distances_Å": {"Ta–Si": 2.565}, "Hirshfeld_charge_e": -0.02}, {"part": "Cl", "count": 2, "distances_Å": {"Ta–Cl": 2.299}, "Hirshfeld_charge_e": -0.12}, {"part": "Cl", "count": 1, "distances_Å": {"Ta–Cl": 2.283}, "Hirshfeld_charge_e": -0.13}, {"part": "Cl", "count": 1, "distances_Å": {"Ta–Cl": 2.255}, "Hirshfeld_charge_e": -0.08}], "angles_degrees": {"Cl–Ta–Cl": [94, 97, 112, 160], "Cl–Ta–Si": [80, 121, 127]}, "zero_point_energy_eV": 0.327, "atoms_Å": "Ta 0.000 0.000 0.000; Cl -3.690 -0.513 1.689; Si -1.966 -1.319 0.986; Cl -0.502 -1.231 2.501; Cl -2.393 -3.262 0.590; Cl -1.239 1.728 0.875; Cl 1.966 0.516 1.039; Cl 0.583 -2.129 -0.642; Cl -0.090 0.789 -2.110"}}, {"species": "Ta(SiCl3)Cl4⁺", "spin": "doublet", "⟨S²⟩_in_ωB97M-V": 0.75, "starts_relaxed": {"by the learned potential": 19, "by DFT": 4}, "in_ωB97X-D3(BJ)": {"parts": [{"part": "Ta", "count": 1, "Hirshfeld_charge_e": 0.53, "Hirshfeld_spin": 0.75}, {"part": "SiCl3", "count": 1, "distances_Å": {"Ta–Si": 3.437}, "Hirshfeld_charge_e": 0.53, "Hirshfeld_spin": 0.05}, {"part": "Cl", "count": 2, "distances_Å": {"Ta–Cl": 2.24}, "Hirshfeld_charge_e": -0.04, "Hirshfeld_spin": 0.03}, {"part": "Cl", "count": 1, "distances_Å": {"Ta–Cl": 2.468}, "Hirshfeld_charge_e": 0.12, "Hirshfeld_spin": 0.03}, {"part": "Cl", "count": 1, "distances_Å": {"Ta–Cl": 2.261}, "Hirshfeld_charge_e": -0.09, "Hirshfeld_spin": 0.12}], "angles_degrees": {"Cl–Ta–Cl": [91, 101, 102, 115, 124], "Cl–Ta–Si": [38, 102, 129]}, "zero_point_energy_eV": 0.339, "atoms_Å": "Ta 0.000 0.000 0.000; Cl -3.700 -1.757 2.452; Si -2.299 -2.275 1.163; Cl -0.419 -1.982 1.918; Cl -2.490 -4.052 0.328; Cl 0.214 1.379 1.752; Cl 1.643 -1.330 -0.743; Cl -2.292 -0.824 -0.400; Cl -0.199 1.465 -1.710"}}, {"species": "Ta(SiCl3)Cl4⁻", "spin": "doublet", "⟨S²⟩_in_ωB97M-V": 0.75, "starts_relaxed": {"by the learned potential": 19, "by DFT": 3}, "in_ωB97X-D3(BJ)": {"parts": [{"part": "Ta", "count": 1, "Hirshfeld_charge_e": 0.37, "Hirshfeld_spin": 0.76}, {"part": "SiCl3", "count": 1, "distances_Å": {"Ta–Si": 2.617}, "Hirshfeld_charge_e": -0.49, "Hirshfeld_spin": 0.05}, {"part": "Cl", "count": 1, "distances_Å": {"Ta–Cl": 2.408}, "Hirshfeld_charge_e": -0.33, "Hirshfeld_spin": 0.06}, {"part": "Cl", "count": 1, "distances_Å": {"Ta–Cl": 2.323}, "Hirshfeld_charge_e": -0.17, "Hirshfeld_spin": 0.01}, {"part": "Cl", "count": 2, "distances_Å": {"Ta–Cl": 2.311}, "Hirshfeld_charge_e": -0.19, "Hirshfeld_spin": 0.06}], "angles_degrees": {"Cl–Ta–Cl": [90, 97, 107, 125], "Cl–Ta–Si": [80, 88, 171]}, "zero_point_energy_eV": 0.286, "atoms_Å": "Ta 0.000 0.000 0.000; Cl 3.150 -2.442 0.329; Si 2.281 -0.952 -0.859; Cl 3.822 0.453 -1.033; Cl 2.252 -1.837 -2.755; Cl -2.229 0.508 0.756; Cl -0.586 -2.229 -0.288; Cl 1.129 0.855 1.826; Cl 0.099 1.582 -1.681"}}], "notes_on_the_results": {"doubts": ["The singlet of TaCl4⁻ lies too close to its triplet to be sure of its spin."]}, "run_times": ["ωB97X-D3(BJ) relaxations of a neutral species, with its vibrations, and its single points in four functionals and with spin–orbit coupling, and its ions at that structure, its Hartree–Fock orbitals and its dipole in small fields, in PySCF (9 atoms): 1,971 s on 16 vCPUs (AMD EPYC).", "search over the ions' shapes, conformers and spins, with the learned potential OrbMol-v2, 4 runs (4 to 9 atoms): 15 to 36 s each on 4 vCPUs (AMD EPYC).", "ωB97X-D3(BJ) relaxations of a cation, with its vibrations, and its single points in four functionals and with spin–orbit coupling, in PySCF (9 atoms): 1,825 s on 16 vCPUs (AMD EPYC).", "ωB97X-D3(BJ) relaxations of an anion, with its vibrations, and its single points in four functionals and with spin–orbit coupling, in PySCF (9 atoms): 2,271 s on 16 vCPUs (AMD EPYC).", "ωB97X-D3(BJ) relaxations of a neutral species, with its vibrations, and its single points in four functionals and with spin–orbit coupling, and its ions at that structure, its Hartree–Fock orbitals and its dipole in small fields, in PySCF, 2 runs (5 to 8 atoms): 790 to 3,959 s each on 8 vCPUs (AMD EPYC).", "ωB97X-D3(BJ) relaxations of a cation, with its vibrations, and its single points in four functionals and with spin–orbit coupling, in PySCF, 2 runs (5 to 8 atoms): 286 to 1,744 s each on 8 vCPUs (AMD EPYC).", "ωB97X-D3(BJ) relaxations of an anion, with its vibrations, and its single points in four functionals and with spin–orbit coupling, in PySCF, 2 runs (5 to 8 atoms): 1,325 to 3,657 s each on 8 vCPUs (AMD EPYC).", "ωB97X-D3(BJ) relaxations of a neutral species, with its vibrations, and its single points in four functionals and with spin–orbit coupling, and its ions at that structure, its Hartree–Fock orbitals and its dipole in small fields, in PySCF, 2 runs (1 to 4 atoms): 20 to 231 s each on 4 vCPUs (AMD EPYC).", "ωB97X-D3(BJ) relaxations of a cation, with its vibrations, and its single points in four functionals and with spin–orbit coupling, in PySCF, 2 runs (1 to 4 atoms): 14 to 164 s each on 4 vCPUs (AMD EPYC).", "ωB97X-D3(BJ) relaxations of an anion, with its vibrations, and its single points in four functionals and with spin–orbit coupling, in PySCF, 2 runs (1 to 4 atoms): 13 to 212 s each on 4 vCPUs (AMD EPYC).", "search over shapes, conformers and spins, with the learned potential OrbMol-v2 (8 atoms): 16 s on 4 vCPUs (AMD EPYC)."]}